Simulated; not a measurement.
{"formula": "ZrMoGa", "space_group": "Imma", "property": "Bader charges", "method": {"name": "r²SCAN, with Bader's analysis of the density", "program": "our DFT code", "known_error": "In our tests on over 100 crystals, our DFT code's and VASP's mean charges of an element differed by 0.01 e in the median, and by about 0.3 e at most, in perchlorates, where our DFT code's match a calculation with all the electrons."}, "notes": ["A Bader charge is not an oxidation state: in a salt it's usually smaller, and in an alloy it also counts how the atoms share the space.", "Our own script averages the atoms' charges, and gives any maximum of the density on a bond between two like atoms of a non-metal or metalloid to those atoms.", "Electrons between the atoms, as in an electride, count as an atom's unless the density has a maximum there."], "structure": {"cell": {"a": 5.227, "b": 5.364, "c": 7.523}, "sites": [["Zr", "4e", 0, 0.25, 0.6173], ["Mo", "4c", 0.25, 0.25, 0.25], ["Ga", "4a", 0, 0, 0]], "relaxed_in": "r²SCAN", "starting_structure": "a calculated one from the Alexandria database"}, "values": {"mean_charges_e": {"Zr": 1.27, "Mo": -0.57, "Ga": -0.7}, "mean_basin_volumes_Å3": {"Zr": 15.8, "Mo": 19.6, "Ga": 17.3}}, "ground_state": {"method": "r²SCAN", "program": "our DFT code", "energy_above_hull_meV_per_atom": 89, "magnetic_order": "none"}, "run_times": {"this_property": ["Our DFT code, r²SCAN single point with Bader charges (6 atoms, 10×10×10 k-mesh): 27 s on 4 vCPUs (AMD EPYC)."]}}